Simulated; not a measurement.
{"material": "amorphous B₆₂La₂₄Si₇Ti₇ oxide", "family": "silicate glasses and oxynitrides", "design": {"base": "B", "second": "Ti", "second_percent": 7, "third": "Si", "third_percent": 7, "fourth": "La", "fourth_percent": 24, "nitrogen": 0}, "nominal_atomic_percent": {"B": 24.12, "La": 9.34, "O": 61.09, "Si": 2.72, "Ti": 2.72}, "method": "One cell of this glass, which learned potentials quenched from the melt and DFT then relaxed. One cell's values scatter about the glass's. Springs kept the hot anions from pairing. So fast a quench leaves more disorder than a real glass has, and the composition may really crystallise or unmix. VASP then calculated the cells in r²SCAN+rVV10 at one k-point, without spin. A learned potential proposes how the ions follow a strain or a field, and directions in which it slides are pinned. That can leave one cell's modulus a fifth too high. The moduli are Voigt's averages, an upper bound. Neighbours are counted within 1.32 times the cation's usual distance to its three nearest anions, and their means are over the cations. The mean bond length averages each kind of bond's median. The formation energy is from the elements' crystals and molecules, with no correction. The electrons' responses are plain r²SCAN's. The spectrum is of independent electrons on a finer mesh, with the empty bands raised by HSE06's shift. Tauc's line is fitted where α is 30,000 to 200,000 per cm, and no gap is given where it ends well below the cells' lowest transitions. The index is at 633 nm, from ε∞ in a finite field, with that spectrum's dispersion.", "check_against_measurements": {"summary": "Against measurements on dense films and bulk glasses of oxides and oxynitrides, this method's mean error, and its root-mean-square error in a change, were: density 1% low and 5% (45 cases); Young's modulus 18% low and 21% (29 cases); index 1% high and 3% (34 cases); dielectric constant κ 3% low and 37% (76 cases); Tauc gap 13% low and 23% (31 cases, and 1 with no value). Over amorphous materials of all sorts, they were 1% high and 2% for 50 bond lengths, and 1% high and 13% for 53 coordination numbers. No formation energy or thermal conductivity was compared.", "properties": {"density": {"bar": "met", "least_change_taken_as_resolved": "12%"}, "Young's modulus": {"bar": "missed, with an error in a change of 21% (23% among films), against a bar of 11% and 64% for predicting no change", "least_change_taken_as_resolved": "26%"}, "refractive index": {"bar": "missed, with an error in a change of 4.1% among films, against a bar of 3.5% and 19% for predicting no change", "least_change_taken_as_resolved": "7%"}, "dielectric constant κ": {"bar": "missed, with an error in a change of 37% (45% among films), against a bar of 15% and 90% for predicting no change", "least_change_taken_as_resolved": "57%"}, "Tauc gap": {"bar": "missed, with an error in a change of 23%, against a bar of 9% and 39% for predicting no change", "least_change_taken_as_resolved": "26%"}, "mean bond length": {"bar": "missed, with an error in a change of 2.7% among films, against a bar of 2% and 22% for predicting no change", "least_change_taken_as_resolved": "4%"}, "mean coordination number": {"bar": "missed, with an error in a change of 13% (15% among films), against a bar of 10% and 69% for predicting no change", "least_change_taken_as_resolved": "17%"}}}, "atoms_in_the_cell": {"B": 25, "La": 9, "O": 63, "Si": 3, "Ti": 3}, "density_g_per_cm3": 3.651, "youngs_modulus_gpa": 64.353, "mean_coordination": 4.375, "mean_bond_length_angstrom": 1.896, "formation_energy_ev_per_atom": -2.942, "static_dielectric_constant": 9.843, "refractive_index": 1.751, "tauc_gap_ev": 4.608, "bulk_modulus_gpa": 51.927, "shear_modulus_gpa": 24.876, "electronic_dielectric_constant": 3.001, "hse06_gap_between_levels_at_gamma_ev": 4.281, "failures": [], "structure_from_the_learned_potential": {"cubic_cell_side_angstrom": 10.779, "positions_angstrom": {"B": [[6.622, 0.964, 2.993], [2.731, 2.607, 0.514], [0.818, 5.532, 0.315], [2.211, 3.976, 4.017], [5.744, 5.033, 0.861], [9.027, 8.846, 6.299], [6.255, 7.582, 0.531], [3.799, 3.945, 2.084], [6.1, 3.479, 9.675], [8.47, 1.419, 1.21], [6.899, 7.955, 6.899], [0.631, 1.89, 4.615], [7.529, 1.57, 9.564], [4.112, 7.722, 3.245], [8.905, 7.858, 9.591], [3.912, 4.107, 8.402], [5.291, 3.492, 6.308], [4.417, 8.237, 9.909], [1.435, 10.601, 3.642], [1.58, 3.926, 9.572], [7.533, 3.5, 7.625], [8.183, 7.144, 2.013], [1.525, 1.407, 9.525], [9.74, 2.731, 3.073], [5.778, 8.891, 4.442]], "La": [[6.722, 0.386, 6.48], [8.876, 4.458, 0.173], [4.023, 10.459, 0.966], [6.319, 5.58, 4.16], [2.035, 7.081, 8.949], [10.261, 1.244, 7.568], [9.05, 10.048, 3.564], [0.909, 7.504, 2.297], [3.749, 1.231, 4.61]], "O": [[10.446, 5.658, 6.092], [2.232, 3.767, 0.096], [5.736, 6.32, 0.441], [7.172, 1.054, 1.723], [3.291, 8.305, 2.423], [3.804, 6.627, 4.089], [3.218, 8.619, 10.366], [5.1, 3.441, 4.966], [6.107, 7.047, 6.258], [0.561, 9.64, 3.326], [3.246, 6.776, 6.635], [8.269, 7.937, 7.007], [7.37, 1.096, 4.133], [8.804, 6.628, 9.751], [6.446, 4.036, 0.271], [0.45, 8.877, 0.447], [4.411, 0.906, 6.882], [6.505, 2.977, 6.824], [2.189, 4.774, 5.114], [1.25, 0.563, 4.885], [8.445, 1.866, 10.581], [1.845, 6.399, 0.42], [5.494, 8.021, 3.361], [10.417, 1.632, 3.553], [2.584, 4.478, 8.614], [0.54, 4.971, 9.809], [2.534, 0.147, 2.925], [0.472, 7.787, 7.451], [9.035, 2.621, 1.896], [9.349, 0.222, 1.318], [2.372, 1.408, 10.753], [7.799, 5.839, 2.196], [0.04, 2.526, 5.745], [9.237, 7.785, 2.568], [7.933, 4.833, 5.366], [3.287, 9.45, 7.524], [9.027, 10.201, 6.342], [5.299, 0.567, 3.02], [5.554, 8.576, 10.681], [4.511, 7.462, 8.781], [7.382, 7.957, 1.177], [8.838, 3.287, 7.245], [9.813, 3.909, 3.731], [9.018, 9.131, 9.531], [7.221, 4.083, 8.822], [4.749, 3.894, 9.435], [1.789, 2.696, 4.044], [0.364, 0.498, 9.721], [7.039, 9.255, 4.674], [6.264, 2.068, 9.633], [1.345, 7.209, 4.896], [8.001, 0.936, 8.46], [4.716, 9.275, 5.244], [4.437, 0.071, 9.486], [6.219, 9.015, 7.476], [10.682, 5.407, 1.306], [2.191, 0.948, 8.32], [4.309, 4.031, 7.087], [0.931, 2.7, 9.196], [9.837, 8.254, 5.331], [4.928, 4.734, 1.966], [3.688, 2.674, 1.533], [2.829, 4.46, 2.885]], "Si": [[3.625, 0.187, 8.137], [2.679, 6.316, 5.219], [0.11, 7.204, 6.026]], "Ti": [[10.186, 10.114, 10.713], [4.495, 8.22, 6.97], [9.552, 4.175, 5.57]]}}, "structure_relaxed_by_dft": {"cubic_cell_side_angstrom": 10.783, "positions_angstrom": {"B": [[6.619, 0.967, 3.0], [2.728, 2.606, 0.521], [0.81, 5.533, 0.312], [2.218, 3.967, 4.032], [5.747, 5.053, 0.869], [9.034, 8.862, 6.308], [6.264, 7.599, 0.531], [3.803, 3.943, 2.09], [6.099, 3.494, 9.677], [8.485, 1.425, 1.217], [6.9, 7.962, 6.899], [0.639, 1.888, 4.617], [7.533, 1.571, 9.57], [4.118, 7.728, 3.235], [8.882, 7.848, 9.583], [3.909, 4.11, 8.404], [5.283, 3.469, 6.311], [4.436, 8.251, 9.899], [1.432, 10.598, 3.649], [1.576, 3.923, 9.57], [7.533, 3.507, 7.61], [8.182, 7.148, 2.029], [1.522, 1.395, 9.541], [9.759, 2.738, 3.071], [5.79, 8.9, 4.437]], "La": [[6.739, 0.391, 6.487], [8.885, 4.445, 0.145], [4.007, 10.462, 0.974], [6.319, 5.561, 4.164], [2.06, 7.069, 8.95], [10.287, 1.256, 7.569], [9.055, 10.051, 3.561], [0.904, 7.501, 2.307], [3.752, 1.202, 4.616]], "O": [[10.439, 5.671, 6.079], [2.239, 3.77, 0.092], [5.724, 6.345, 0.467], [7.191, 1.048, 1.737], [3.291, 8.313, 2.415], [3.805, 6.635, 4.084], [3.229, 8.62, 10.354], [5.079, 3.4, 4.964], [6.103, 7.058, 6.25], [0.555, 9.636, 3.331], [3.255, 6.776, 6.634], [8.272, 7.95, 7.012], [7.353, 1.109, 4.153], [8.782, 6.619, 9.758], [6.463, 4.071, 0.262], [0.436, 8.886, 0.462], [4.426, 0.925, 6.891], [6.508, 2.969, 6.814], [2.195, 4.78, 5.122], [1.25, 0.554, 4.897], [8.455, 1.866, 10.587], [1.843, 6.395, 0.427], [5.501, 8.032, 3.356], [10.433, 1.63, 3.545], [2.575, 4.467, 8.603], [0.539, 4.972, 9.806], [2.528, 0.145, 2.922], [0.493, 7.781, 7.459], [9.046, 2.632, 1.897], [9.367, 0.229, 1.324], [2.36, 1.402, 10.769], [7.774, 5.849, 2.224], [0.025, 2.523, 5.74], [9.239, 7.782, 2.594], [7.917, 4.815, 5.381], [3.295, 9.465, 7.52], [9.037, 10.22, 6.348], [5.296, 0.564, 3.01], [5.57, 8.593, 10.675], [4.534, 7.475, 8.767], [7.403, 7.964, 1.171], [8.842, 3.28, 7.235], [9.829, 3.913, 3.741], [9.007, 9.121, 9.533], [7.221, 4.086, 8.81], [4.743, 3.909, 9.447], [1.796, 2.687, 4.064], [0.365, 0.475, 9.719], [7.057, 9.252, 4.686], [6.27, 2.08, 9.64], [1.351, 7.218, 4.894], [8.018, 0.947, 8.461], [4.724, 9.292, 5.239], [4.437, 0.08, 9.499], [6.217, 9.026, 7.474], [10.665, 5.407, 1.295], [2.192, 0.947, 8.328], [4.32, 4.039, 7.091], [0.916, 2.691, 9.213], [9.849, 8.27, 5.342], [4.931, 4.732, 1.969], [3.69, 2.671, 1.534], [2.83, 4.451, 2.893]], "Si": [[3.634, 0.198, 8.14], [2.684, 6.32, 5.217], [0.116, 7.214, 6.026]], "Ti": [[10.168, 10.112, 10.711], [4.497, 8.227, 6.963], [9.552, 4.179, 5.578]]}}, "run_times": ["melt and quench on the learned potential PET-MAD-S 1.6, 6 runs (100 to 103 atoms): 4,865 to 5,686 s each on 4 vCPUs (Intel Xeon).", "r²SCAN+rVV10 relaxation in VASP, 6 runs (100 to 103 atoms): 329 to 1,357 s each on 16 vCPUs (AMD EPYC, Intel Xeon).", "r²SCAN response to a field in VASP, 4 runs (100 to 103 atoms): 1,476 to 2,745 s each on 16 vCPUs (AMD EPYC).", "r²SCAN response to a field in VASP (again, by damped steps, as the Born charges had missed their sum rule) (103 atoms): 1,845 s on 16 vCPUs (AMD EPYC).", "r²SCAN+rVV10 force constants in VASP, 4 runs (100 to 103 atoms): 649 to 1,049 s each on 16 vCPUs (AMD EPYC).", "r²SCAN+rVV10 elastic constants in VASP, 6 runs (100 to 103 atoms): 1,065 to 3,236 s each on 16 vCPUs (AMD EPYC).", "HSE06 levels in VASP, 4 runs (100 to 103 atoms): 230 to 300 s each on 16 vCPUs (AMD EPYC).", "r²SCAN optical spectrum in VASP, 4 runs (100 to 103 atoms): 559 to 912 s each on 16 vCPUs (AMD EPYC, Intel Xeon)."]}